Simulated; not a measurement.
{"material": "amorphous Hf₅₃Al₃₄Sr₁₃ oxynitride with 46% N", "nominal_atomic_percent": {"Al": 14.27, "Hf": 22.25, "N": 26.69, "O": 31.33, "Sr": 5.46}, "how_its_cells_were_made": "The learned potential PET-MAD-S 1.6 cooled 6 melts of about 98 atoms (starting temperature 4300 to 4500 K) at 94 to 99 K/ps, with its pressure corrected to DFT's, to 45% of their starting temperature, and then to 300 K in a few ps. VASP, in r²SCAN+rVV10 without spin, then relaxed each glass's atoms and volume at 0 K. Springs kept the hot anions from pairing. So fast a quench leaves more disorder than a real glass has, and the composition may really crystallise or unmix.", "cell": "Number 5 of 6. One cell's values scatter about the glass's.", "atoms_in_the_cell": {"Al": 14, "Hf": 21, "N": 26, "O": 30, "Sr": 6}, "structure": {"method": "A learned potential's quench, last relaxed in r²SCAN+rVV10 by our DFT code.", "cubic_cell_side_angstrom": 10.788, "positions_angstrom": {"Al": [[2.42, 3.69, 9.65], [2.84, 2.72, 6.85], [9.47, 5.12, 2.52], [9.3, 7.47, 4.76], [2.83, 9.96, 7.5], [0.69, 8.9, 5.72], [4.5, 8.56, 9.26], [5.32, 2.73, 9.57], [3.24, 1.17, 9.59], [3.24, 9.86, 4.6], [3.47, 6.12, 0.07], [3.81, 4.11, 4.01], [3.49, 7.43, 5.44], [8.27, 3.69, 10.56]], "Hf": [[1.47, 6.98, 2.74], [6.66, 6.32, 10.27], [0.5, 1.19, 6.2], [10.55, 1.52, 10.39], [10.15, 9.22, 8.5], [8.59, 10.59, 5.22], [0.34, 10.66, 3.06], [6.16, 8.41, 6.6], [8.17, 1.18, 8.31], [6.53, 6.11, 4.2], [1.74, 6.79, 8.25], [8.11, 5.84, 7.24], [6.17, 10.22, 3.4], [5.18, 3.79, 1.43], [10.49, 3.86, 8.14], [0.87, 5.07, 5.22], [4.76, 7.94, 1.69], [8.19, 1.42, 1.82], [3.9, 1.01, 2.05], [8.19, 8.11, 2.12], [10.12, 6.0, 10.48]], "N": [[10.23, 1.16, 1.58], [8.37, 6.87, 0.48], [10.13, 1.81, 8.08], [6.64, 9.87, 5.34], [3.71, 2.96, 8.51], [6.36, 4.05, 10.36], [1.26, 4.94, 8.95], [1.14, 3.23, 6.4], [3.85, 9.09, 6.25], [0.14, 5.82, 1.58], [4.43, 1.74, 0.1], [1.47, 10.32, 4.87], [2.31, 5.21, 3.79], [0.33, 7.23, 4.99], [5.45, 4.72, 3.32], [3.5, 6.95, 9.17], [0.08, 7.55, 9.39], [8.74, 4.95, 9.1], [8.2, 7.62, 6.25], [2.82, 7.29, 1.27], [4.44, 0.32, 3.98], [8.5, 6.39, 3.46], [3.38, 10.14, 9.25], [10.13, 1.15, 4.59], [6.35, 7.99, 3.04], [5.63, 8.12, 10.66]], "O": [[9.16, 9.11, 3.86], [3.98, 3.31, 5.63], [8.32, 1.8, 10.42], [5.15, 6.83, 5.57], [7.0, 4.86, 5.93], [2.04, 0.4, 2.04], [4.79, 9.96, 1.65], [10.12, 9.94, 6.52], [7.63, 0.92, 3.71], [7.82, 1.35, 6.38], [6.23, 2.07, 1.89], [6.45, 6.59, 8.23], [3.57, 2.94, 2.65], [10.27, 3.57, 10.43], [8.53, 3.77, 1.67], [5.76, 9.32, 8.24], [1.72, 2.07, 10.1], [3.16, 4.4, 0.29], [3.16, 8.16, 3.85], [8.35, 10.09, 8.79], [0.2, 10.45, 9.7], [1.35, 8.86, 7.43], [9.82, 4.92, 6.54], [7.7, 10.16, 1.63], [2.54, 6.25, 6.43], [0.47, 8.8, 2.3], [5.12, 5.9, 0.88], [6.25, 1.65, 8.57], [2.56, 0.91, 7.02], [10.37, 4.28, 3.84]], "Sr": [[5.32, 0.99, 6.3], [1.21, 3.47, 2.02], [1.72, 9.24, 0.26], [4.75, 5.1, 7.3], [8.46, 3.16, 4.84], [6.23, 10.53, 10.43]]}}, "density": {"method": "The volume that VASP's r²SCAN+rVV10 gave after the learned potential's quench.", "known_error": "It was 4% from the measured density (root mean square) in 45 oxide glasses and dense films.", "g_per_cm3": 7.27}, "thermal_conductivity": {"method": "Calculated by the harmonic theory of Allen and Feldman, in r²SCAN+rVV10 without spin, by our plane-wave PAW DFT code. That relaxed the cell's atoms again at its volume, to 0.003 eV/Å, and found its force constants by perturbation theory, at 500 eV and Γ. They were interpolated to 4×4×4 wavevectors, with the long-ranged forces of the Born charges. A mode's diffusivity sums its couplings to the others by the heat flux, and we gave that sum's delta function a Gaussian's standard deviation of 1.2 meV, which is four spacings of the lower half of the modes. The modes have Bose–Einstein statistics, and the structure is frozen at every temperature. Anharmonicity, the long free paths of sound waves, any electrons' heat and a film's interfaces are left out.", "known_error": "It usually reads low, and it failed its check on films. For about 55 bulk oxide glasses at room temperature, it gave a median 0.8 of the measured value, and 0.65 to 1.1 for eight in ten. About a quarter of those were measured as diffusivities, which we multiplied by our own heat capacities. For 19 oxide and nitride films the median was 0.8 too, but that range was 0.5 to 1.6, and it predicted the changes between one laboratory's films no better than assuming none. In–Zn and In–Ga–Zn oxides read 0.45 to 0.75, and no oxide of Hf or Zr could be checked. Other temperatures are nearly unchecked, and the cold values can be much lower still, as Si₃N₄'s was at 100 K.", "at_300_k_w_per_m_k": 0.735, "along_x_y_and_z_at_300_k_w_per_m_k": [0.72, 0.752, 0.732], "by_temperature_w_per_m_k": {"100 K": 0.349, "150 K": 0.486, "200 K": 0.593, "250 K": 0.675, "300 K": 0.735, "400 K": 0.813, "500 K": 0.857, "600 K": 0.884}}, "dielectric_response": {"method": "Perturbation theory in r²SCAN+rVV10 by our DFT code, on a shifted 2×2×2 mesh, with the ions' part from the harmonic modes at Γ. One soft mode can dominate that part in a cell.", "known_error": "These weren't themselves checked against measurements. In 356 oxide cells both constants were a median 2% above those of a method in VASP, whose static constant erred by about 25% against measured oxides. That one was 1.6 to 1.8 times too high for five of nine films with much La or Zr, and only 0.4 to 0.6 of the four highest measured constants, those of Nb₂O₅, SrTa₂O₆, LaLuO₃ and a bismuth borate.", "electronic_dielectric_constant": 4.85, "static_dielectric_constant": 18.5, "mean_born_charges_e": {"Al": 2.76, "Hf": 4.59, "N": -2.94, "O": -2.47, "Sr": 2.6}}, "run_times": ["r²SCAN+rVV10 relaxation, perturbation theory with a field and Allen–Feldman sums in our DFT code (97 atoms): 635 s on 16 vCPUs (AMD EPYC)."]}